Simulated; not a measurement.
{"formula": "V6O13", "space_group": "C2/m", "property": "relaxed structure and ground state", "method": {"name": "revPBE", "program": "dft", "in_general": "The crystal is relaxed with density functional theory in a plane-wave PAW code, using revPBE, a GGA functional, with spin. DFT starts from a learned potential's guess (PET-MAD or PET-OMat) where that lies near the starting structure, and from the starting structure too where the guess goes far. A few collinear magnetic orders are tried wherever a moment survives, and the relaxation keeps the starting symmetry unless such an order lowers it. All this is at 0 K, for perfectly ordered crystals, without zero-point energy, spin–orbit coupling, a Hubbard U or long-range dispersion forces.", "caveats": ["The ground state's runs didn't search the filling of the open d or f shell, so a state of lower energy, perhaps with a gap, may have been missed."]}, "caution": "Some of these results are doubtful; see the notes after them.", "values": {"volume_Å3_per_atom": 11.93, "density_g_per_cm3": 3.76, "formation_energy_eV_per_atom": -2.209, "band_gap_eV": 0.0, "magnetic_order": "ferromagnetic", "net_spin_moment_μB_per_formula_unit": 4.0, "largest_atomic_spin_moment_μB": 0.79}, "structure": {"cell": {"a": 11.975, "b": 3.693, "c": 10.427, "beta": 100.67}, "sites": [["V", "4i", 0.0886, 0, 0.6435], ["V", "4i", 0.1466, 0, -0.0021], ["V", "4i", 0.208, 0, 0.3576], ["O", "2a", 0, 0, 0], ["O", "4i", 0.0625, 0, 0.4029], ["O", "4i", 0.1127, 0, 0.8057], ["O", "4i", 0.1752, 0, 0.1972], ["O", "4i", 0.2535, 0, 0.5994], ["O", "4i", 0.3204, 0, 0.9991], ["O", "4i", 0.3784, 0, 0.3822]], "relaxed_in": "revPBE", "starting_structure": "a measured one from the Crystallography Open Database", "before_relaxation": {"space_group": "C2/m", "cell": {"a": 11.922, "b": 3.68, "c": 10.138, "beta": 100.87}, "sites": [["V", "4i", 0.0874, 0, 0.6369], ["V", "4i", 0.1482, 0, 0.0004], ["V", "4i", 0.2132, 0, 0.3651], ["O", "2a", 0, 0, 0], ["O", "4i", 0.0626, 0, 0.4086], ["O", "4i", 0.114, 0, 0.8031], ["O", "4i", 0.1782, 0, 0.2006], ["O", "4i", 0.251, 0, 0.5923], ["O", "4i", 0.3212, 0, 0.9948], ["O", "4i", 0.3819, 0, 0.3878]]}}, "measured": ["Measured at an unlisted temperature: a = 11.922 Å, b = 3.680 Å, c = 10.138 Å and β = 100.87° (Dernier, Materials Research Bulletin 9, 955, 1974; COD 1542187). The relaxed volume is 3.7% larger. In the measured cell, the relaxed fractional coordinates put every atom within 0.09 Å of its measured place."], "notes_on_the_results": {"notes": ["Relaxed V₆O₁₃: space group C2/m, 19 atoms in the primitive cell, 11.93 Å³ per atom, 3.76 g/cm³", "Neighbours: V1 has 6 O (5 at 1.66 to 2.11 and 1 at 2.47 Å) [VO₆ octahedron, uneven bonds, angles 74 to 105°]. V2 has 6 O at 1.76 to 2.08 Å [VO₆ octahedron, uneven bonds, angles 78 to 102°]. V3 has 6 O (1 at 1.65, 4 at 1.89 to 2.01 and 1 at 2.48 Å) [VO₆ octahedron, uneven bonds, angles 76 to 104°]. O1 has 2 V at 1.76 Å (180° apart). O2 has 3 V (1 at 1.78, 1 at 1.89 and 1 at 2.47 Å, the nearest two 150° apart). O3 and O4 have 2 V (1 at 1.65 to 1.66 and 1 at 1.97 to 2.04 Å) (176 to 178° apart). O5 has 4 V (2 at 1.94, 1 at 2.11 and 1 at 2.48 Å). O6 and O7 have 3 V at 1.89 to 2.08 Å. The shortest V–V distance is 3.06 Å.", "Formation energy: −2.209 eV per atom, from bcc V (space group Im-3m) and O₂ molecules.", "Magnetism: undecided, since the lowest states are too close to rank with confidence. One has opposed spins and no net moment, and the results here are for another, which is ferromagnetic, with a net moment of 4.00 μB per formula unit (μ₀M = 0.206 T). The pairs that O bridges at over 140° are V–O–V at 3.52 to 3.69 Å (145 to 180°). The moments within atomic spheres, whose radii are about 0.4 of each atom's shortest bond and so grow with it, are V1 0.35, V2 0.79, V3 0.45, O1 −0.13, O2 −0.06, O3 −0.05, O4 −0.06, O6 −0.06 μB.", "This is the lowest state found from 43 collinear starts. On the structure relaxed from parallel spins, rougher runs with fewer k-points give the states these energies in meV per V, by the share of pairs that are opposed: parallel, 0; none of V1–V3 at 3.06 Å, all of V1–V1 at 3.33 Å, none of V1–V2 at 3.63 Å and none of V2–V3 at 3.69 Å, +0.6; none of V1–V3 at 3.06 Å, all of V1–V1 at 3.33 Å, half of V1–V2 at 3.63 Å and half of V2–V3 at 3.69 Å, +3.0. With the full k-points, and relaxed only where that promised a gain, the best other state lies 0.6 meV per V higher. The list leaves out further states, from +5.2 up.", "Band gap (revPBE): none, so it is a metal. The density of states at the Fermi level, averaged over about 0.1 eV, is 0.38 per eV per atom. Its spin polarisation is 99%, in favour of the majority spin. It is a half-metal: the minority spin has a gap of 2.13 eV, with the Fermi level 2.03 eV above the gap's lower edge."]}, "run_times": {"this_calculation": ["revPBE single point, 8 runs (19 atoms): from 11 s (96 k-points, light settings) to 28 s (96 k-points, spin-polarised, light settings) on 4 vCPUs (AMD EPYC), summing to 2.4 min.", "revPBE single point, 27 runs (spin-polarised): from 6 s (38 atoms, 48 k-points, light settings) to 91 s (19 atoms, 432 k-points) on 16 vCPUs, summing to 6.7 min.", "revPBE relaxation, 2 runs (19 atoms, spin-polarised, 6 steps): 32 s (180 k-points) and 2.0 min (432 k-points) on 16 vCPUs.", "revPBE single point, 11 runs (19 atoms, 96 k-points, spin-polarised, light settings): 26 s to 2.7 min each on 4 vCPUs (AMD EPYC), summing to 11 min.", "revPBE single point, 6 runs (spin-polarised, light settings): from 27 s (38 atoms, 48 k-points) to 2.2 min (19 atoms, 96 k-points) on 16 vCPUs, summing to 7.2 min.", "revPBE single point with band energies, 3 runs (19 atoms, 432 k-points, spin-polarised): from 18 s (bands at 20 k-points) to 26 s (bands at 283 k-points) on 16 vCPUs (AMD EPYC), summing to 67 s.", "Together these used 5.6 vCPU-hours."]}}